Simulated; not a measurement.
{"formula": "Na2SrUF8", "space_group": "I-4m2", "property": "Bader charges", "method": {"name": "r²SCAN+U (U = 1 eV on uranium), with Bader's analysis of the density", "program": "our DFT code", "known_error": "In our tests on over 100 crystals, our DFT code's and VASP's mean charges of an element differed by 0.01 e in the median, and by about 0.3 e at most, in perchlorates, where our DFT code's match a calculation with all the electrons."}, "notes": ["A Bader charge is not an oxidation state: in a salt it's usually smaller, and in an alloy it also counts how the atoms share the space.", "Our own script averages the atoms' charges, and gives any maximum of the density on a bond between two like atoms of a non-metal or metalloid to those atoms.", "The values leave out spin–orbit coupling.", "The remaining notes are on the crystal's structure and ground state.", "The ground state's moments on uranium are the spins alone, without the orbital moments that spin–orbit coupling brings. The real moments on uranium, and their order, may be quite different, or they may vanish.", "An order of f orbitals can distort a crystal far more here than it really does.", "In our tests on UO₂, CeO₂ and CeF₃, the gap in r²SCAN+U was about 1 to 3 eV too narrow (against the measured gaps in Chen and Kaltsoyannis, J. Phys. Chem. C 126, 11426, 2022; Lukens et al., Chemical Science, 2023; and Itoh et al., Journal of Luminescence, 2009).", "With spin–orbit coupling a gap in r²SCAN+U is usually too narrow, so it needn't be nearer the real one than the gap without.", "r²SCAN+U can choose the wrong magnetic order, or give one to a crystal that really has none."], "caution": "The crystal's structure or ground state is in some doubt; see the notes after the results.", "structure": {"cell": {"a": 5.566, "c": 11.218}, "sites": [["Na", "2a", 0, 0, 0], ["Na", "2c", 0, 0.5, 0.25], ["Sr", "2b", 0, 0, 0.5], ["U", "2d", 0, 0.5, 0.75], ["F", "16j", 0.2367, 0.2609, 0.8685]], "relaxed_in": "r²SCAN+U (U = 1 eV on uranium)", "starting_structure": "a calculated one from the Alexandria database"}, "values": {"mean_charges_e": {"Na": 0.92, "Sr": 1.72, "U": 2.89, "F": -0.81}, "mean_basin_volumes_Å3": {"Na": 8.5, "Sr": 15.9, "U": 16.2, "F": 15.4}}, "ground_state": {"method": "r²SCAN+U", "program": "our DFT code", "energy_above_hull_meV_per_atom": 14, "magnetic_order": "ferromagnetic", "kind_of_order_is_decided_in_this_method": false}, "notes_on_the_results": {"notes": ["The remaining notes are on the crystal's structure and ground state.", "The magnetic order is undecided, since the lowest states are too close to rank with confidence.", "An order of the f orbitals strains the crystal by up to 1.2% and shifts atoms by up to 0.04 Å, which is averaged out in the structure that is given."]}, "run_times": {"this_property": ["Our DFT code, r²SCAN+U single point with Bader charges (12 atoms, 256 k-points, spin-polarised): 50 s on 16 vCPUs (Intel Xeon)."]}}